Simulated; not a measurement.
{"formula": "Ac2MnScS6", "space_group": "P2_1/c", "property": "magnetic ground state among collinear orders", "method": {"name": "r²SCAN", "program": "dft", "known_error": "On insulators without a U in our tests, it told rightly whether a magnet has a net moment or is an antiferromagnet in 124 of 135, missed measured ordered moments by 0.4 μB on average, and gave an order to 9 of 22 that really have none."}, "notes": ["The moments are spins alone, and a site's is that within a sphere whose radius is about 0.4 of its atom's shortest bond.", "A label such as S1 counts that element's sites, in the structure's order.", "The values with spin–orbit coupling rest on a further run, with no atom moved and the spins started along c. All the others leave it out."], "caution": "Some of these results are doubtful; see the notes after them.", "values": {"magnetic_order": "antiferromagnetic", "kind_of_order_is_decided_in_this_method": true, "net_moment_μB_per_formula_unit": 0.0, "site_moments_μB": {"Mn": [3.68, -3.68], "S1": [0.04, -0.04], "S2": [0.04, -0.04], "S3": [0.03, -0.03]}, "with_spin_orbit": {"sizes_of_spin_moments_μB": {"Mn": 3.68}}, "without_it_on_the_same_k_points": {"sizes_of_spin_moments_μB": {"Mn": 3.68}}, "list_of_orders": [{"order": "the ground state's order (spins opposed in all of the Mn–Mn pairs at 6.63 Å, half at 6.85 Å and all at 7.32 Å)", "energy_meV_per_magnetic_atom": -3.3}, {"order": "spins opposed in all of the Mn–Mn pairs at 6.63 Å, half at 6.85 Å and none at 7.32 Å", "energy_meV_per_magnetic_atom": -2.3}, {"order": "spins opposed in none of the Mn–Mn pairs at 6.63 Å, half at 6.85 Å and all at 7.32 Å", "energy_meV_per_magnetic_atom": -2.0}, {"order": "spins opposed in none of the Mn–Mn pairs at 6.63 Å, all at 6.85 Å and none at 7.32 Å", "energy_meV_per_magnetic_atom": -1.4}, {"order": "parallel spins", "energy_meV_per_magnetic_atom": 0}]}, "structure": {"cell": {"a": 6.634, "b": 7.318, "c": 11.579, "beta": 124.83}, "sites": [["Mn", "2a", 0, 0, 0], ["Sc", "2d", 0.5, 0, 0.5], ["Ac", "4e", 0.2198, 0.0917, 0.7485], ["S", "4e", 0.1447, 0.1881, 0.4534], ["S", "4e", 0.259, 0.6845, 0.4564], ["S", "4e", 0.3303, 0.0112, 0.2399]], "relaxed_in": "r²SCAN", "starting_structure": "a calculated one from the Alexandria database"}, "ground_state": {"method": "r²SCAN", "program": "dft", "energy_above_hull_meV_per_atom": 28}, "notes_on_the_results": {"notes": ["By their coarse meshes of k-points, the list's energies can be several meV off.", "Spins are opposed in all of the Mn–Mn pairs at 6.63 Å and in half at 6.85 Å. The spins form alternating (1 1 −1) layers, 4.9 Å apart. With its spins parallel, the net moment is 4.00 μB per formula unit, which counts the spin outside the spheres too.", "This is the lowest state found from eight collinear starts. The list's distances and energies, per Mn, are from rougher runs with fewer k-points, on the structure relaxed from parallel spins. With the full k-points, and relaxed only where that promised a gain, this state lies 3.3 meV per Mn below parallel spins. Relaxing this order promised next to no gain, so its structure is the one to which the parallel start relaxed. The list leaves out further states, from +1.8 up.", "Calculated moments can open a gap as narrow as this crystal's in one that is really a metal, as r²SCAN's do in TaSe₂, though a real gap may also be wider."]}}